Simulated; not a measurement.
{"formula": "Y3Te2S2", "space_group": "C2/m", "property": "electric field gradients and quadrupole couplings", "method": {"name": "r²SCAN+rVV10", "program": "dft", "known_error": "In our tests on 74 crystals, 83 quadrupole couplings of various elements lay typically 10% from the measured ones, and within 25% four times in five, though small ones can be far off."}, "notes": ["The gradients are for atoms at rest. Vzz is the tensor's principal value of largest size. A coupling is the size of eQVzz/h, for the isotope's tabulated quadrupole moment Q (Stone, IAEA, INDC(NDS)-0833, 2021). A site's number counts its element's sites in the structure's order.", "Spin–orbit coupling is left out, which can move the gradients at and beside Te. In our tests it moved some heavy elements' by next to nothing, and Bi's in Bi₂Se₃ by over half."], "caution": "Some of these results are doubtful; see the notes after them.", "values": {"sites": {"Y1": {"Vzz_1e21_V_per_m2": -0.66, "asymmetry": 0.55}, "Y2": {"Vzz_1e21_V_per_m2": 1.47, "asymmetry": 0.46}, "Te": {"Vzz_1e21_V_per_m2": -5.11, "asymmetry": 0.49}, "S": {"Vzz_1e21_V_per_m2": -1.48, "asymmetry": 0.77, "Vzz_axis": "at 78° to its shortest bond (to Y)", "isotope": "33S", "quadrupole_coupling_size_MHz": 2.48, "highest_NQR_line_MHz": 1.36}}}, "structure": {"cell": {"a": 13.263, "b": 4.015, "c": 7.329, "beta": 98.06}, "sites": [["Y", "2a", 0, 0, 0], ["Y", "4i", 0.241, 0, 0.7612], ["Te", "4i", 0.1163, 0, 0.3809], ["S", "4i", 0.3704, 0, 0.0972]], "relaxed_in": "r²SCAN+rVV10", "starting_structure": "a calculated one from the Alexandria database"}, "ground_state": {"method": "r²SCAN+rVV10", "program": "dft", "energy_above_hull_meV_per_atom": 32, "magnetic_order": "none"}, "notes_on_the_results": {"notes": ["By Löwdin's projections, S's p orbital along the axis of Vzz holds 1.62 electrons, and the two across it 1.58 each on average. These counts move charge from anions to cations, so they compare only between sites with like neighbours, and to about 0.03 electron. In our tests an imbalance of under 0.2 electron followed the gradient poorly.", "At Y1, Y2 and Te, a coarser mesh of k-points may change the gradient by up to a quarter, or by 0.04 × 10²¹ V/m² where it is small."]}, "run_times": {"this_property": ["r²SCAN+rVV10 single point with electric field gradients, 2 runs (7 atoms): 15 s (1,024 k-points) and 26 s (2,000 k-points) on 16 vCPUs (AMD EPYC).", "r²SCAN+rVV10 single point (7 atoms, 432 k-points): 13 s on 16 vCPUs (AMD EPYC).", "Together these used 14 vCPU-minutes."]}}